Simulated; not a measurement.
{"formula": "C6H4Cl2O2S", "space_group": "P2_1/c", "property": "refractive index and optical absorption", "method": {"name": "r²SCAN+rVV10 by independent particles, moved to HSE06's gap, without excitons, local fields, phonons or spin–orbit coupling", "program": "dft", "known_error": "In our tests on three crystals of molecules or rare-gas atoms the refractive index was 6 to 9% too high, partly because their relaxed cells are denser than the measured ones."}, "notes": ["Local fields, which are strong in a molecule or a molecular ion, would lower the index most along its bonds, and can halve the birefringence, though they hardly changed a carbonate's.", "The onsets rest on HSE06's gap, which is too narrow in such crystals, and leave out excitons, which lower a real edge and so take back much of that error, or reverse it. In our two tests, that gap lay 0.3 and 0.4 eV above the measured edge of absorption.", "The remaining notes are on the crystal's structure and ground state.", "In a crystal of molecules, the gap in r²SCAN+rVV10 was typically 35 to 45% narrower than by G₀W₀ in our tests."], "values": {"refractive_index_at_long_wavelengths": 1.8, "electronic_permittivity": 3.24, "refractive_index_at_589_nm": 1.85, "refractive_index_at_589_nm_by_polarisation": {"at 38° from a": 1.68, "along b": 1.9, "at 39° from c": 1.95}, "birefringence_at_long_wavelengths": 0.244, "birefringence_at_589_nm": 0.274, "abbe_number": 23, "onset_of_direct_absorption_at_1_per_μm_eV": 4.29, "onset_above_band_gap_eV": 0.12, "onset_of_direct_absorption_at_10_per_μm_eV": 4.39, "direct_absorption_at_589_nm_per_μm": 0, "efficiency_of_an_ideal_solar_cell_0.5_μm_thick_by_direct_absorption_percent": 0.0}, "structure": {"cell": {"a": 5.015, "b": 7.717, "c": 19.449, "beta": 91.72}, "sites": [["C", "4e", 0.0319, 0.0354, 0.1573], ["C", "4e", 0.1232, 0.2165, 0.5948], ["C", "4e", 0.1485, 0.5192, 0.3965], ["C", "4e", 0.1842, 0.01, 0.2696], ["C", "4e", 0.1909, 0.1879, 0.1519], ["C", "4e", 0.4369, 0.0981, 0.2488], ["H", "4e", 0.0429, 0.1036, 0.2899], ["H", "4e", 0.2284, 0.5906, 0.8074], ["H", "4e", 0.4266, 0.5044, 0.2731], ["H", "4e", 0.4656, 0.6624, 0.2073], ["O", "4e", 0.0607, 0.5765, 0.7106], ["O", "4e", 0.3809, 0.2331, 0.1989], ["S", "4e", 0.1318, 0.6893, 0.4537], ["Cl", "4e", 0.2609, 0.0235, 0.5723], ["Cl", "4e", 0.3661, 0.1479, 0.9101]], "relaxed_in": "r²SCAN+rVV10", "starting_structure": "a measured one from the Crystallography Open Database"}, "ground_state": {"method": "r²SCAN+rVV10", "program": "dft", "energy_above_hull_meV_per_atom": 354, "magnetic_order": "none"}, "notes_on_the_results": {"notes": ["Every transition is moved up by 0.84 eV, which makes the least direct gap 4.20 eV, as in HSE06. The band gap in HSE06 is 4.17 eV, and without phonons nothing is absorbed between the two.", "The transition across r²SCAN+rVV10's least direct gap, at Γ, is forbidden or nearly so: its Kane energy 2|p|²/m is under 0.01 eV. The first transition at that point whose mean Kane energy is 1 eV or more lies 0.54 eV higher.", "Some polarisation reaches 1 per μm at 4.27 eV, and at 4.38 eV all of them do, a spread of 0.11 eV. The first polarisation lies along b and the last at 30° from c, 90° apart.", "Up to 11 eV, the mean ε₂, smoothed by 0.1 eV, has peaks of 4.0 at 4.8 eV, 2.0 at 7.5 eV, 3.2 at 10.0 eV and 4.6 at 10.7 eV.", "The remaining notes are on the crystal's structure and ground state.", "Its volume ends 7% smaller than in the measured structure from which it began. The calculation leaves out thermal and zero-point expansion.", "Another structure of this formula, in space group P2_1/c too, made of separate C₆H₄O₂SCl₂ molecules whose atoms are bonded differently, lies 89 meV per atom below the crystal."]}, "run_times": {"this_property": ["HSE06 single point with band energies (60 atoms, 8 k-points, bands at 5 k-points): 33 s on 32 vCPUs (Intel Xeon).", "r²SCAN+rVV10 single point with independent-particle optics (60 atoms, 24 k-points, 12-point k-mesh for the optics, 287 bands, k·p interpolation between the k-points): 66 s on 16 vCPUs (Intel Xeon).", "r²SCAN+rVV10 single point with independent-particle optics (60 atoms, 24 k-points, 1 k-point for the optics, 90 empty bands): 21 s on 16 vCPUs (AMD EPYC).", "Together these used 41 vCPU-minutes."]}}